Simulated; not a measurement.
{"formula": "C10H12N2NiO6S2", "space_group": "P-1", "property": "effective masses", "method": {"name": "r²SCAN+rVV10 without spin–orbit coupling or phonons, as the bare bands' conductivity masses, averaged over each edge's carriers at 300 K", "program": "The DFT code and BoltzTraP2 26.3.1", "known_error": "We have no test on magnets or on bands as narrow as its electrons' and holes', whose masses depend strongly on the functional, and whose real carriers often hop as small polarons."}, "notes": ["A carrier's mass is the harmonic mean over directions.", "The distance to the next band is the least at one k-point, among the states within 0.1 eV of the edge.", "A density-of-states mass is that of one band with both spins which would hold as many carriers.", "The moments are held in their order, which a real crystal may have lost at 300 K. Another order, even of nearly the same energy, can halve or double a heavy mass.", "Coordinates of k are in the reciprocal axes of the conventional cell.", "The remaining notes are on the crystal's structure and ground state.", "Without a U, the gap in r²SCAN+rVV10 of a compound with moments on an open d shell can be several times too narrow.", "r²SCAN+rVV10 can choose the wrong magnetic order, or give one to a crystal that really has none."], "caution": "The crystal's structure or ground state is in some doubt; see the notes after the results.", "structure": {"cell": {"a": 6.172, "b": 7.17, "c": 7.732, "alpha": 98.83, "beta": 92.27, "gamma": 113.06}, "sites": [["N", "2i", 0.0356, 0.8662, 0.7544], ["H", "2i", 0.2929, 0.3343, 0.6398], ["H", "2i", 0.3128, 0.2063, 0.3224], ["H", "2i", 0.3182, 0.3798, 0.0724], ["H", "2i", 0.3879, 0.9211, 0.8134], ["H", "2i", 0.4389, 0.7995, 0.5007], ["H", "2i", 0.4397, 0.2778, 0.9324], ["Ni", "1a", 0, 0, 0], ["C", "2i", 0.0801, 0.7304, 0.4087], ["C", "2i", 0.1373, 0.2773, 0.544], ["C", "2i", 0.1504, 0.2069, 0.3693], ["C", "2i", 0.2426, 0.8653, 0.709], ["C", "2i", 0.271, 0.7981, 0.5368], ["O", "2i", 0.1905, 0.862, 0.1181], ["O", "2i", 0.3217, 0.248, 0.0168], ["O", "2i", 0.3265, 0.6049, 0.1939], ["S", "2i", 0.1104, 0.6554, 0.1785]], "relaxed_in": "r²SCAN+rVV10", "starting_structure": "a measured one from the Crystallography Open Database"}, "values": {"electron_mass_mₑ": 7.7, "electron_masses_by_direction_mₑ": {"at 14° from the normal to the ab plane": 4.6, "at 16° from [110]": 7.8, "at 11° from [1−10]": 25}, "electron_density_of_states_mass_mₑ": 8.5, "effective_density_of_conduction_states_at_300_K_per_cm3": 6.2e+20, "conduction_bottom_at": "zone-boundary point k = (0.5, −0.5, 0.5)", "distance_to_the_next_conduction_band_of_its_spin_eV": 0.01, "distance_to_the_conduction_bottom_of_the_other_spin_eV": 0.02, "hole_mass_mₑ": 3.6, "hole_masses_by_direction_mₑ": {"at 18° from the normal to the ab plane": 1.9, "at 18° from b": 4.5, "at 8° from the normal to the bc plane": 15}, "hole_density_of_states_mass_mₑ": 2.9, "effective_density_of_valence_states_at_300_K_per_cm3": 1.3e+20, "valence_top_at": "zone-boundary point k = (0, 0.5, −0.5)", "distance_to_the_next_valence_band_of_its_spin_eV": 0.29, "distance_to_the_valence_top_of_the_other_spin_eV": 0.15}, "ground_state": {"method": "r²SCAN+rVV10", "program": "dft", "energy_above_hull_meV_per_atom": 250, "magnetic_order": "ferromagnetic", "kind_of_order_is_decided_in_this_method": false}, "notes_on_the_results": {"notes": ["The remaining notes are on the crystal's structure and ground state.", "Its volume ends 7% smaller than in the measured structure from which it began. The calculation leaves out thermal and zero-point expansion.", "The magnetic order is undecided, since the lowest states are too close to rank with confidence.", "The gap depends on the order: in r²SCAN+rVV10 and on the same k-points, another state, with opposed spins and no net moment, has a gap that is 0.07 eV wider."]}, "run_times": {"this_property": ["r²SCAN+rVV10 single point with band energies, 4 runs (33 atoms, 144 k-points, spin-polarised): from 42 s (bands at 106 k-points) to 60 s (bands at 292 k-points) on 16 vCPUs (AMD EPYC), summing to 3.4 min.", "BoltzTraP2, band interpolation and Boltzmann transport (33 atoms, 9 bands, 362 irreducible k-points): 6 s on 4 vCPUs (AMD EPYC).", "Together these used 55 vCPU-minutes."]}}